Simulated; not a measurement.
{"formula": "La3Ir2Pt2Ge4", "space_group": "Immm", "property": "plasma frequency and Fermi velocity", "method": {"name": "r²SCAN", "program": "The DFT code and BoltzTraP2 26.3.1", "known_error": "In our tests on 28 metals, its plasma frequencies missed the measured ones by 13% in the median and were mostly too high, most of all in the magnets Fe and FeSn, at 1.7 and 2.6 times the measured."}, "notes": ["BoltzTraP2 interpolated the bands from 410 irreducible k-points. The sums over the Fermi surface are at 300 K, without spin–orbit coupling. The plasma frequency is Drude's, unscreened. All electrons are taken to have one mean free path λ, which isn't calculated. Correlations that make electrons heavier are left out."], "structure": {"cell": {"a": 4.194, "b": 4.314, "c": 25.332}, "sites": [["La", "2a", 0, 0, 0], ["La", "4j", 0.5, 0, 0.3532], ["Ir", "4i", 0, 0, 0.2498], ["Pt", "4j", 0.5, 0, 0.0992], ["Ge", "4i", 0, 0, 0.4503], ["Ge", "4j", 0.5, 0, 0.1981]], "relaxed_in": "r²SCAN", "starting_structure": "a calculated one from the Open Quantum Materials Database"}, "values": {"plasma_frequency_eV": 2.72, "rms_fermi_velocity_1e5_m_per_s": 3.23, "resistivity_times_mean_free_path_1e-16_ohm_m2": 24.6, "lowest_plasma_frequency_eV": 2.21, "highest_plasma_frequency_eV": 3.48, "resistivity_times_mean_free_path_along_best_axis_1e-16_ohm_m2": 15.2, "resistivity_times_mean_free_path_along_worst_axis_1e-16_ohm_m2": 36.0}, "ground_state": {"method": "r²SCAN", "program": "dft", "energy_above_hull_meV_per_atom": 0, "magnetic_order": "none"}, "notes_on_the_results": {"notes": ["The plasma frequency is 3.48 eV along a, 2.27 along c and 2.21 along b, with a root mean square of 2.72. On their own k-mesh, these sums have 0.56 states per eV and atom at the Fermi level.", "The resistivity times λ is 15.2 × 10⁻¹⁶ Ω m² along a, 35.1 along c and 36.0 along b, with a harmonic mean of 24.6."]}, "run_times": {"this_property": ["r²SCAN single point with band energies, 5 runs (11 atoms, 200 k-points): from 17 s (bands at 75 k-points) to 31 s (bands at 320 k-points) on 16 vCPUs (AMD EPYC), summing to 2.0 min.", "BoltzTraP2, band interpolation and Boltzmann transport, 3 runs (11 atoms, 7 bands): from 3 s (75 irreducible k-points) to 4 s (410 irreducible k-points) on 4 vCPUs (AMD EPYC), summing to 11 s.", "Together these used 33 vCPU-minutes."]}}